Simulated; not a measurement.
{"formula": "Cr3Cl5F", "space_group": "Cmmm", "property": "electric field gradients and quadrupole couplings", "method": {"name": "r²SCAN+U+rVV10 (U = 1 eV on Cr)", "program": "dft", "known_error": "In our tests on 74 crystals, none a known magnet or with a U, 83 quadrupole couplings lay typically 10% from the measured ones, but small ones can be far off, and in four salts with nearly degenerate d orbitals Fe's Mössbauer splittings were mostly 1.6 to 3 times too large."}, "notes": ["The gradients are for atoms at rest. Vzz is the tensor's principal value of largest size. A coupling is the size of eQVzz/h, for the isotope's tabulated quadrupole moment Q (Stone, IAEA, INDC(NDS)-0833, 2021). A site's number counts its element's sites in the structure's order.", "The gradients are those of the magnetic state, whose order, uneven filling of the orbitals or slight distortion can give a site a gradient or an asymmetry that the structure's symmetry forbids. Where it makes a site's atoms differ, the largest is given. An NQR line leaves out the hyperfine field of that order, which would split it.", "The remaining notes are on the crystal's structure and ground state.", "In our tests on five chlorides and bromides, the gap in r²SCAN with a U was up to 1.5 eV too narrow. We have tested no fluoride, whose gap may be several eV too narrow.", "r²SCAN+U+rVV10 can choose the wrong magnetic order, or give one to a crystal that really has none."], "caution": "Some of these results are doubtful; see the notes after them.", "values": {"sites": {"Cr1": {"Vzz_1e21_V_per_m2": -3.18, "asymmetry": 0.03, "isotope": "53Cr", "quadrupole_coupling_size_MHz": 11.6, "highest_NQR_line_MHz": 5.78}, "Cr2": {"Vzz_1e21_V_per_m2": -5.13, "asymmetry": 0.05, "isotope": "53Cr", "quadrupole_coupling_size_MHz": 18.6, "highest_NQR_line_MHz": 9.31}, "Cr3": {"Vzz_1e21_V_per_m2": -4.38, "asymmetry": 0.97, "isotope": "53Cr", "quadrupole_coupling_size_MHz": 15.9, "highest_NQR_line_MHz": 9.11}, "Cr4": {"Vzz_1e21_V_per_m2": -4.62, "asymmetry": 0.06, "isotope": "53Cr", "quadrupole_coupling_size_MHz": 16.7, "highest_NQR_line_MHz": 8.38}, "Cl1": {"Vzz_1e21_V_per_m2": -8.63, "asymmetry": 0.27, "Vzz_axis": "along b", "isotope": "35Cl", "quadrupole_coupling_size_MHz": 17.1, "highest_NQR_line_MHz": 8.63}, "Cl2": {"Vzz_1e21_V_per_m2": -9.67, "asymmetry": 0.2, "Vzz_axis": "along a", "isotope": "35Cl", "quadrupole_coupling_size_MHz": 19.1, "highest_NQR_line_MHz": 9.62}, "Cl3": {"Vzz_1e21_V_per_m2": -10.8, "asymmetry": 0.18, "Vzz_axis": "along a", "isotope": "35Cl", "quadrupole_coupling_size_MHz": 21.2, "highest_NQR_line_MHz": 10.7}, "Cl4": {"Vzz_1e21_V_per_m2": -9.54, "asymmetry": 0.2, "Vzz_axis": "at 85° to its shortest bond (to Cr)", "isotope": "35Cl", "quadrupole_coupling_size_MHz": 18.9, "highest_NQR_line_MHz": 9.49}, "F": {"Vzz_1e21_V_per_m2": -6.8, "asymmetry": 0.99}}}, "structure": {"cell": {"a": 9.08, "b": 25.049, "c": 3.394}, "sites": [["Cr", "2a", 0, 0, 0], ["Cr", "2c", 0.5, 0, 0.5], ["Cr", "4i", 0, 0.3533, 0], ["Cr", "4j", 0, 0.1745, 0.5], ["Cl", "4g", 0.3167, 0, 0], ["Cl", "4j", 0, 0.0653, 0.5], ["Cl", "4j", 0, 0.2865, 0.5], ["Cl", "8p", 0.1836, 0.1725, 0], ["F", "4j", 0, 0.4006, 0.5]], "relaxed_in": "r²SCAN+U+rVV10 (U = 1 eV on Cr)", "starting_structure": "a guess, made by putting other elements into another crystal's structure, and relaxing or resizing it with learned potentials"}, "ground_state": {"method": "r²SCAN+U+rVV10", "program": "dft", "energy_above_hull_meV_per_atom": 54, "magnetic_order": "antiferromagnetic", "kind_of_order_is_decided_in_this_method": false}, "notes_on_the_results": {"notes": ["By Löwdin's projections, Cl2's p orbital along the axis of Vzz holds 1.95 electrons, and the two across it 1.79 each on average; Cl3's p orbital along the axis of Vzz holds 1.95 electrons, and the two across it 1.79 each on average; Cl4's p orbital along the axis of Vzz holds 1.94 electrons, and the two across it 1.79 each on average. These counts move charge from anions to cations, so they compare only between sites with like neighbours, and to about 0.03 electron. In our tests an imbalance of under 0.2 electron followed the gradient poorly.", "Where the asymmetry is near 1, Vzz's sign and axis say little.", "The remaining notes are on the crystal's structure and ground state.", "The lowest calculated mixture of competing phases rests on the fitted energy of Cr, with which that metal's compounds are usually off by 0.1 eV for each of its atoms, and seldom by over 0.3. Alloys and other metal-rich compounds of Cr are left out in r²SCAN+U+rVV10, and one of them might lower the mixture.", "In its magnetic order, a distortion shifts atoms by up to 0.02 Å, which is averaged out in the structure that is given.", "The electrons with a U may settle in several states, and this is the lowest that a search found in this cell."]}, "run_times": {"this_property": ["r²SCAN+U+rVV10 single point with electric field gradients (36 atoms, 48 k-points, spin-polarised): 1.8 min on 16 vCPUs (AMD EPYC).", "r²SCAN+U+rVV10 single point (36 atoms, 48 k-points, spin-polarised): 1.9 min on 16 vCPUs (AMD EPYC).", "Together these used 59 vCPU-minutes."]}}